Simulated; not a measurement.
{"formula": "Ca4Pd4Ge3", "space_group": "C2/c", "property": "relaxed structure and formation energy", "method": {"name": "r²SCAN", "program": "dft", "known_error": "On alloys and other crystals with few anions or none in our tests, it missed measured formation enthalpies by 0.05 eV per atom and volumes by 1.5% on average. Its competing phases and elements may have used any of our builds. Put on one zero, their energies agreed within 0.13 meV per atom in nine of ten, but about one magnetic run in fifty ended in another state."}, "notes": ["A learned potential took the relaxation's first steps, and DFT finished it. No distortion of lower symmetry was looked for, except any that an order of spins or orbitals brings, so the crystal may be unstable against one.", "The hull is built from a list of measured and predicted phases of these elements, in the same method. Most of those were relaxed by a learned potential and then loosely by DFT, which in a few left the potential's cell as it was.", "In our tests the cohesive energies of 22 transition metals missed by 0.4 eV per atom on average, and a compound carries its elements' errors in proportion.", "The states at the Fermi level are averaged over about 0.1 eV.", "A label such as Ca1 counts that element's sites, in the structure's order.", "The formation energy is relative to fcc Ca, fcc Pd (ferromagnetic in r²SCAN, unlike the real metal; the moments lower that metal by about 10 meV per Pd atom) and diamond Ge."], "caution": "Some of these results are doubtful; see the notes after them.", "structure": {"cell": {"a": 21.233, "b": 5.67, "c": 7.95, "beta": 109.5}, "sites": [["Ca", "8f", 0.0673, 0.1388, 0.1712], ["Ca", "8f", 0.1701, 0.3765, 0.9025], ["Pd", "8f", 0.0615, 0.3679, 0.5196], ["Pd", "8f", 0.2227, 0.1407, 0.3183], ["Ge", "4e", 0, 0.6388, 0.25], ["Ge", "8f", 0.1695, 0.1279, 0.5606]], "relaxed_in": "r²SCAN", "before_relaxation": {"source": "a guess, made by putting other elements into another crystal's structure, and relaxing or resizing it with learned potentials", "space_group": "C2/c", "cell": {"a": 21.165, "b": 5.728, "c": 7.922, "beta": 109.36}, "sites": [["Ca", "8f", 0.068, 0.1383, 0.1723], ["Ca", "8f", 0.17, 0.3769, 0.9033], ["Pd", "8f", 0.0609, 0.3683, 0.5196], ["Pd", "8f", 0.223, 0.1415, 0.3177], ["Ge", "4e", 0, 0.6349, 0.25], ["Ge", "8f", 0.1695, 0.1279, 0.5606]]}}, "values": {"formation_energy_eV_per_atom": -0.847, "energy_above_hull_meV_per_atom": 0, "cohesive_energy_eV_per_atom": 4.15, "band_gap_eV": 0.0, "states_at_fermi_level_per_eV_per_atom": 0.37, "unenhanced_sommerfeld_coefficient_mJ_per_K2_per_mol_of_atoms": 0.86, "density_g_per_cm3": 5.92, "volume_Å3_per_atom": 20.51, "magnetic_order": "none", "dimensions_of_bonding": 3, "is_polar": false, "nearest_neighbours_Å": {"Pd–Ge": 2.5, "Ca–Pd": 2.95}, "neighbours": {"Ca1": "5 Pd at 2.95 to 3.11 Å, 5 Ge at 3.01 to 3.41 Å and 5 Ca at 3.48 to 3.78 Å", "Ca2": "7 Pd at 3.00 to 3.39 Å, 5 Ge at 3.06 to 3.61 Å and 4 Ca at 3.53 to 3.78 Å", "Pd1": "3 Ge (1 at 2.58, 1 at 2.59 and 1 at 2.61 Å), 1 Pd at 2.94 Å and 6 Ca at 2.95 to 3.15 Å", "Pd2": "3 Ge (1 at 2.50, 1 at 2.53 and 1 at 2.54 Å), 6 Ca at 3.00 to 3.39 Å and 1 Pd at 3.00 Å [2 more Pd at 3.38 Å]", "Ge1": "4 Pd (2 at 2.58 and 2 at 2.61 Å) and 8 Ca (4 at 3.33 and 4 at 3.41 Å) [distorted icosahedron]", "Ge2": "4 Pd at 2.50 to 2.59 Å and 5 Ca at 3.01 to 3.13 Å [1 more Ca at 3.61 Å]"}, "lowest_mixture_of_other_formulas": [{"formula": "CaPdGe", "space_group": "Imm2", "share_of_atoms": 0.409, "formation_energy_eV_per_atom": -0.832, "structure_is_from": "OQMD"}, {"formula": "Ca3Pd2Ge2", "space_group": "Pbcm", "share_of_atoms": 0.318, "formation_energy_eV_per_atom": -0.836, "structure_is_from": "Alexandria"}, {"formula": "Ca2Pd3Ge", "space_group": "R-3m", "share_of_atoms": 0.273, "formation_energy_eV_per_atom": -0.805, "structure_is_from": "the Materials Project"}], "energy_above_that_mixture_meV_per_atom": -21}, "notes_on_the_results": {"notes": ["Learned potentials relaxed some other structures of this formula and put them higher, and DFT didn't calculate them, so one may still be lower. The nearest is in space group Cmcm, and is estimated to lie about 55 meV per atom higher.", "The relaxed crystal is itself among the listed phases, one built by analogy with a form of Ca₄Pd₄Si₃.", "No lower state came from starting with parallel spins."]}, "run_times": {"relaxation_and_ground_state": ["The learned potential PET-MAD, first guess at the structure, which DFT may not use (22 atoms): 10 s on 4 vCPUs (AMD EPYC).", "r²SCAN single point (22 atoms, 24 k-points, spin-polarised): 54 s on 4 vCPUs (Intel Xeon).", "r²SCAN single point, 4 runs (22 atoms): from 8 s (72 k-points, light settings) to 42 s (72 k-points, spin-polarised, light settings) on 16 vCPUs, summing to 1.8 min.", "r²SCAN relaxation (22 atoms, 96 k-points, 5 steps): 42 s on 16 vCPUs (Intel Xeon).", "r²SCAN single point with band energies (22 atoms, 135 k-points, bands at 156 k-points): 43 s on 16 vCPUs (AMD EPYC).", "Together these used 56 vCPU-minutes."]}}